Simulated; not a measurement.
{"material": "amorphous Ge₄₁S₅₉", "family": "selector and phase-change alloys", "design": {"base": "Ge", "second": "S", "second_percent": 59, "third": null, "third_percent": 0, "fourth": null, "fourth_percent": 0}, "nominal_atomic_percent": {"Ge": 41.0, "S": 59.0}, "method": "One cell of this glass, which learned potentials quenched from the melt and DFT then relaxed. One cell's values scatter about the glass's. The melts were cooled under a load, which was chosen to bring six trial glasses near their measured densities. So fast a quench leaves more disorder than a real glass has, and the composition may really crystallise or unmix. VASP then calculated the cells in r²SCAN+rVV10 at one k-point, without spin. A cell counts as relaxed if no force is over 0.15 eV/Å. A learned potential proposes how the ions follow a strain or a field, and directions in which it slides are pinned. That can leave one cell's modulus a fifth too high. The moduli are Voigt's averages, an upper bound. Neighbours are counted within 0.4 Å of the sum of their covalent radii but not across four-membered rings, and their means are over the atoms. The mean bond length averages each kind of bond's median. The formation energy is from the elements' crystals and molecules, whose runs had their own cutoff and k-meshes, with no correction. The electrons' responses are plain r²SCAN's. The spectrum is of independent electrons on a finer mesh, with the empty bands raised by HSE06's shift. Tauc's line is fitted where α is 100,000 to 400,000 per cm. The index is at 1550 nm, from that spectrum alone. The index leaves out the defects' absorption, below the Tauc gap or under 0.25 eV in r²SCAN. A nearly gapless cell's index can be a fifth from the others'.", "check_against_measurements": {"summary": "Against measurements on chalcogenide films and glasses, this method's mean error, and its root-mean-square error in a change, were: density 3% low and 4% (32 cases, and 1 with no value); Young's modulus 14% low and 20% (32 cases); index 7% high and 11% (18 cases); dielectric constant κ 4% high and 24% (8 cases, and 2 with no value); Tauc gap 22% low and 29% (27 cases). Over amorphous materials of all sorts, they were 1% high and 2% for 50 bond lengths, and 1% high and 13% for 53 coordination numbers. Between like materials the Tauc gap did no better than predicting no change. There were too few cases to judge dielectric constant κ. No formation energy or thermal conductivity was compared.", "properties": {"density": {"bar": "met", "least_change_taken_as_resolved": "10%"}, "Young's modulus": {"bar": "missed, with an error in a change of 20%, against a bar of 13% and 44% for predicting no change", "least_change_taken_as_resolved": "22%"}, "refractive index": {"bar": "missed, with an error in a change of 11%, against a bar of 3.5% and 22% for predicting no change", "least_change_taken_as_resolved": "13%"}, "mean bond length": {"bar": "missed, with an error in a change of 2.7% among films, against a bar of 2% and 22% for predicting no change", "least_change_taken_as_resolved": "4%"}, "mean coordination number": {"bar": "missed, with an error in a change of 13% (15% among films), against a bar of 10% and 69% for predicting no change", "least_change_taken_as_resolved": "17%"}}, "failed": {"Tauc gap, between like materials": "an error in a change of 29%, against a bar of 9% and 24% for predicting no change"}}, "atoms_in_the_cell": {"Ge": 41, "S": 59}, "density_g_per_cm3": 3.045, "youngs_modulus_gpa": 23.518, "mean_coordination": 2.82, "mean_bond_length_angstrom": 2.277, "formation_energy_ev_per_atom": -0.242, "static_dielectric_constant": 9.658, "refractive_index": 2.405, "tauc_gap_ev": 1.989, "bulk_modulus_gpa": 14.499, "shear_modulus_gpa": 9.563, "electronic_dielectric_constant": 5.659, "hse06_gap_between_levels_at_gamma_ev": 1.784, "failures": [], "structure_from_the_learned_potential": {"cubic_cell_side_angstrom": 13.813, "positions_angstrom": {"Ge": [[12.895, 7.364, 8.728], [0.108, 3.668, 7.902], [8.825, 10.606, 1.587], [3.562, 11.187, 8.558], [8.542, 11.536, 12.107], [8.113, 3.957, 11.407], [0.363, 6.451, 1.609], [3.83, 6.74, 0.998], [8.672, 4.063, 3.564], [6.643, 8.282, 8.583], [3.493, 3.711, 7.809], [13.808, 13.611, 7.303], [3.45, 7.267, 9.779], [13.32, 0.862, 10.303], [10.473, 13.166, 9.765], [11.502, 3.422, 2.071], [12.311, 10.554, 7.524], [2.175, 3.609, 2.219], [13.047, 1.574, 1.473], [12.758, 6.302, 5.153], [5.149, 9.875, 1.372], [10.825, 5.697, 1.445], [4.19, 0.468, 1.115], [5.828, 2.071, 3.707], [8.562, 13.353, 3.941], [3.91, 6.973, 7.234], [11.528, 2.789, 4.489], [10.975, 0.331, 3.784], [0.868, 1.086, 13.494], [4.705, 0.661, 8.939], [9.796, 5.534, 13.031], [7.682, 0.705, 10.723], [9.572, 6.543, 9.65], [2.068, 8.701, 3.216], [3.303, 13.081, 11.801], [1.791, 9.508, 7.964], [0.761, 4.729, 10.22], [2.364, 0.32, 4.349], [5.443, 9.515, 5.726], [10.539, 10.902, 4.719], [7.041, 8.408, 12.833]], "S": [[11.139, 9.309, 6.12], [1.094, 6.431, 3.753], [9.292, 6.151, 3.001], [9.632, 3.453, 5.482], [4.663, 8.414, 13.334], [9.308, 1.201, 9.272], [9.349, 2.623, 1.969], [9.995, 10.608, 13.497], [6.516, 2.459, 11.397], [4.962, 13.052, 13.269], [0.707, 1.91, 3.181], [7.336, 8.929, 1.585], [7.564, 5.273, 13.11], [0.503, 11.048, 6.671], [6.139, 7.284, 6.579], [5.778, 7.258, 10.282], [6.011, 1.663, 1.536], [7.818, 12.561, 1.959], [5.836, 10.347, 7.989], [1.342, 12.823, 12.909], [10.27, 7.247, 11.646], [4.346, 8.069, 2.958], [6.365, 13.168, 9.58], [0.528, 4.494, 0.665], [12.147, 12.438, 4.693], [2.82, 2.139, 0.287], [8.834, 8.408, 8.626], [0.318, 6.95, 10.491], [3.489, 11.121, 10.797], [13.228, 3.906, 5.626], [10.24, 3.589, 11.98], [10.487, 9.805, 2.816], [12.429, 2.017, 8.571], [1.867, 2.251, 7.541], [6.494, 4.208, 3.912], [6.953, 0.66, 5.014], [11.765, 13.611, 11.486], [8.458, 13.699, 12.625], [0.301, 7.131, 6.886], [6.585, 10.587, 12.064], [9.302, 11.335, 10.014], [8.133, 4.88, 9.37], [0.744, 13.104, 9.409], [11.446, 12.676, 7.746], [0.273, 2.344, 11.771], [5.387, 2.539, 7.919], [8.593, 11.664, 5.424], [12.213, 7.421, 1.337], [3.77, 2.2, 4.483], [3.395, 1.189, 10.659], [3.451, 5.12, 6.089], [3.79, 13.118, 7.426], [3.113, 8.779, 6.038], [3.157, 4.849, 9.793], [12.317, 9.442, 9.414], [3.278, 12.951, 2.579], [1.74, 7.983, 0.767], [11.263, 5.898, 8.339], [11.648, 13.692, 1.656]]}}, "structure_relaxed_by_dft": {"cubic_cell_side_angstrom": 13.847, "positions_angstrom": {"Ge": [[12.995, 7.59, 8.851], [0.17, 3.971, 7.733], [8.721, 10.341, 1.563], [3.585, 11.353, 8.437], [8.559, 11.576, 12.201], [8.189, 3.996, 11.592], [0.426, 6.437, 1.698], [3.874, 6.696, 0.98], [8.71, 3.85, 3.743], [6.721, 8.35, 8.574], [3.55, 3.837, 7.758], [13.523, 0.263, 7.204], [3.431, 7.412, 9.609], [13.402, 1.117, 10.256], [10.513, 13.321, 9.785], [11.517, 3.138, 2.504], [12.378, 10.747, 7.522], [2.07, 3.442, 2.432], [12.959, 1.395, 1.473], [12.949, 6.63, 5.174], [5.24, 9.8, 1.007], [10.972, 5.44, 1.755], [4.157, 0.425, 1.073], [5.805, 1.919, 3.727], [8.409, 13.075, 3.802], [4.015, 7.134, 7.095], [11.674, 2.308, 4.961], [10.781, 0.158, 3.547], [0.804, 1.125, 13.502], [4.775, 0.791, 8.956], [9.937, 5.413, 13.326], [7.701, 0.76, 10.847], [9.691, 6.612, 9.902], [2.129, 8.857, 3.037], [3.26, 13.214, 11.72], [1.781, 9.626, 7.809], [0.71, 4.812, 10.105], [2.358, 0.136, 4.307], [5.591, 9.761, 5.713], [10.429, 10.749, 4.774], [7.078, 8.269, 12.552]], "S": [[11.14, 9.329, 6.333], [1.28, 6.629, 3.783], [9.376, 5.963, 3.258], [9.599, 3.119, 5.624], [4.695, 8.182, 13.128], [9.289, 1.305, 9.364], [9.321, 2.604, 1.986], [10.011, 10.633, 13.604], [6.544, 2.536, 11.496], [4.94, 13.165, 13.171], [0.641, 1.657, 3.227], [7.337, 8.606, 1.241], [7.665, 5.291, 13.33], [0.511, 11.201, 6.591], [6.291, 7.5, 6.48], [5.732, 7.184, 10.11], [5.993, 1.576, 1.535], [7.38, 12.046, 2.03], [5.952, 10.426, 8.031], [1.303, 12.919, 12.798], [10.482, 7.147, 11.922], [4.391, 8.189, 2.81], [6.367, 13.276, 9.687], [0.46, 4.415, 0.877], [11.984, 12.272, 4.554], [2.761, 2.122, 0.38], [8.878, 8.526, 8.978], [0.354, 7.034, 10.61], [3.386, 11.263, 10.674], [13.336, 4.341, 5.603], [10.277, 3.483, 12.179], [10.194, 9.458, 2.98], [12.476, 2.25, 8.492], [1.877, 2.444, 7.465], [6.502, 4.031, 4.011], [6.819, 0.354, 4.937], [11.853, 0.037, 11.449], [8.482, 13.742, 12.741], [0.427, 7.383, 7.041], [6.601, 10.598, 12.08], [9.406, 11.451, 10.122], [8.274, 4.944, 9.562], [0.677, 13.409, 9.202], [11.332, 12.831, 7.689], [0.412, 2.529, 11.774], [5.458, 2.679, 7.947], [8.493, 11.535, 5.485], [12.241, 7.298, 1.61], [3.75, 2.045, 4.537], [3.361, 1.307, 10.597], [3.603, 5.227, 6.011], [3.912, 13.313, 7.385], [3.188, 8.937, 5.918], [3.14, 5.001, 9.704], [12.543, 9.714, 9.487], [3.292, 12.851, 2.486], [1.744, 7.92, 0.659], [11.35, 6.128, 8.453], [11.664, 13.458, 1.45]]}}, "run_times": ["melt and quench on a learned NEP in LAMMPS, and an anneal on PET-MAD-S 1.6, 6 runs (100 atoms): 898 to 923 s each on 4 vCPUs (AMD EPYC).", "r²SCAN+rVV10 relaxation in VASP, 6 runs (100 atoms): 330 to 1,461 s each on 16 vCPUs (AMD EPYC, Intel Xeon).", "r²SCAN response to a field in VASP, 4 runs (100 atoms): 911 to 4,341 s each on 16 vCPUs (AMD EPYC, Intel Xeon).", "r²SCAN+rVV10 force constants in VASP, 4 runs (100 atoms): 446 to 691 s each on 16 vCPUs (AMD EPYC, Intel Xeon).", "r²SCAN+rVV10 elastic constants in VASP, 6 runs (100 atoms): 652 to 1,124 s each on 16 vCPUs (AMD EPYC, Intel Xeon).", "HSE06 levels in VASP, 4 runs (100 atoms): 106 to 166 s each on 16 vCPUs (AMD EPYC, Intel Xeon).", "r²SCAN optical spectrum in VASP, 4 runs (100 atoms): 377 to 471 s each on 16 vCPUs (Intel Xeon)."]}